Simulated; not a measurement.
{"formula": "RbC8", "space_group": "Fddd", "property": "Seebeck coefficient against doping and temperature", "of": {"carriers": "electrons"}, "method": {"name": "Boltzmann equation at a constant relaxation time, on r²SCAN's bands with spin–orbit coupling", "program": "Our DFT code and BoltzTraP2 26.3.1", "known_error": "In our tests on six undoped semimetals at 300 K, it had the wrong sign in four, and missed the measured coefficients by 9 to 177 μV/K. In later tests with our DFT code on ScAs and WSi₂, whose bands overlap by over 1 eV, it had the right signs, and missed their small coefficients by up to 7 μV/K. Our only test on a doped crystal whose bands overlap by over 0.1 eV in r²SCAN was Cu₃SbSe₄, which is really a semiconductor, and there it missed measured coefficients by up to 340 μV/K. Our checks add no k-points between the lines that a note describes, so a value can occasionally be off by several times what they show, above all where many bands cross near an edge, as in a supercell."}, "notes": ["Each mass is that of one parabolic band with as many electrons and the same conductivity or Seebeck coefficient. Those are of the electrons alone, and count the undoped crystal's own among them.", "While one sign of carrier conducts, the coefficient depends on how the relaxation time changes with energy, and not on its length. The second set of values has scattering in proportion to the density of states, which in doped crystals missed measurements by more, nearly always falling short, and sometimes had the wrong sign. Among undoped semimetals it had the measured sign in CoSi, NbP, NbAs, TaAs and ScAs, but on r²SCAN's bands not in Fe₂VAl.", "Doping only moves the Fermi level in the static crystal's bands, which is crude at 10²¹ per cm³. Phonon drag and polarons are left out, and whether the crystal can be so doped or so heated isn't calculated."], "caution": "Some of these results are doubtful; see the notes after them.", "values": {"net_doping_per_cm3": [1e+18, 1e+19, 1e+20, 1e+21], "seebeck_coefficient_microvolt_per_K": {"300 K": [-7, -7, -7, -6], "600 K": [-13, -13, -13, -12], "900 K": [-20, -20, -20, -17]}, "seebeck_coefficient_with_scattering_by_density_of_states_microvolt_per_K": {"300 K": [2, 2, 1, -6], "600 K": [-5, -5, -5, -5], "900 K": [-9, -9, -9, -8]}, "seebeck_coefficient_by_axis_microvolt_per_K": {"a": {"300 K": [-7, -7, -7, -6], "600 K": [-14, -14, -14, -12], "900 K": [-22, -21, -21, -19]}, "b": {"300 K": [-7, -7, -7, -6], "600 K": [-13, -13, -13, -11], "900 K": [-19, -19, -19, -17]}, "c": {"300 K": [-2, -2, -1, 2], "600 K": [-2, -2, -1, 6], "900 K": [-2, -2, -1, 7]}}, "conductivity_over_relaxation_time_1e18_per_ohm_m_s": {"300 K": [320, 320, 330, 340], "600 K": [320, 320, 320, 340], "900 K": [320, 320, 320, 340]}, "conductivity_over_relaxation_time_by_axis_1e18_per_ohm_m_s": {"a": {"300 K": [470, 480, 480, 510], "600 K": [470, 470, 480, 500], "900 K": [470, 470, 470, 500]}, "b": {"300 K": [470, 470, 480, 500], "600 K": [470, 470, 470, 500], "900 K": [470, 470, 470, 490]}, "c": {"300 K": [22, 22, 22, 22], "600 K": [22, 22, 22, 22], "900 K": [21, 21, 21, 21]}}, "undoped_seebeck_coefficient_microvolt_per_K": {"300 K": -7, "600 K": -13, "900 K": -20}, "undoped_seebeck_coefficient_with_scattering_by_density_of_states_microvolt_per_K": {"300 K": 2, "600 K": -5, "900 K": -9}, "undoped_seebeck_coefficient_by_axis_microvolt_per_K": {"a": {"300 K": -7, "600 K": -14, "900 K": -22}, "b": {"300 K": -7, "600 K": -13, "900 K": -19}, "c": {"300 K": -2, "600 K": -2, "900 K": -2}}, "undoped_conductivity_over_relaxation_time_1e18_per_ohm_m_s": {"300 K": 320, "600 K": 320, "900 K": 320}, "undoped_conductivity_over_relaxation_time_by_axis_1e18_per_ohm_m_s": {"a": {"300 K": 470, "600 K": 470, "900 K": 470}, "b": {"300 K": 470, "600 K": 470, "900 K": 470}, "c": {"300 K": 22, "600 K": 22, "900 K": 21}}, "undoped_carriers_of_each_sign_per_cm3": {"300 K": 3.3e+21, "600 K": 3.3e+21, "900 K": 3.4e+21}, "fermi_level_above_the_conduction_band_bottom_eV": {"300 K": [1.53, 1.53, 1.54, 1.6], "600 K": [1.53, 1.53, 1.53, 1.59], "900 K": [1.52, 1.53, 1.53, 1.59]}, "conductivity_mass_in_electron_masses": {"300 K": [0.59, 0.59, 0.59, 0.63], "600 K": [0.6, 0.6, 0.6, 0.64], "900 K": [0.61, 0.61, 0.61, 0.65]}, "seebeck_mass_in_electron_masses": {"300 K": [1.0, 1.0, 1.0, 1.0], "600 K": [0.92, 0.92, 0.93, 0.96], "900 K": [0.88, 0.88, 0.88, 0.93]}, "highest_power_factor_over_relaxation_time_1e10_W_per_m_K2_s": {"300 K": null, "600 K": 5.8, "900 K": 13}, "doping_at_that_power_factor_per_cm3": {"300 K": null, "600 K": 1e+17, "900 K": 1e+17}, "seebeck_coefficient_at_that_power_factor_microvolt_per_K": {"300 K": null, "600 K": -13, "900 K": -20}, "overlap_of_these_bands_eV": 2.93}, "structure": {"origin_choice": 2, "cell": {"a": 4.949, "b": 8.572, "c": 22.651}, "sites": [["Rb", "8a", 0.125, 0.125, 0.125], ["C", "32h", 0.1249, 0.2917, 0.5012], ["C", "32h", 0.125, 0.2916, 1]], "relaxed_in": "r²SCAN", "starting_structure": "a calculated one from the Materials Project"}, "ground_state": {"method": "r²SCAN", "program": "our DFT code", "energy_above_hull_meV_per_atom": 0, "magnetic_order": "none"}, "notes_on_the_results": {"notes": ["The undoped crystal's own electrons and holes change the coefficient by 10 μV/K or more up to 10²⁰ per cm³ at 300 K, up to 10²⁰ at 600 K and up to 10²¹ at 900 K, and the second set's often at heavier doping and lower temperature too. Those values hang on the overlap, and on giving electrons and holes the same relaxation time. r²SCAN can close a real gap. HSE06 gives these bands no gap.", "The bands have an overlap of 2.93 eV, against an overlap of 2.69 eV without spin–orbit coupling. A narrow gap or an overlap can change much with the method, and these results with it.", "Within 0.3 eV of their bottom, the conduction bands have minima at a point near k = (0.33, 1, 0) (2 valleys). Here k is in the reciprocal axes of the conventional cell. Valleys with a barrier of under 15 meV between them count as one. Where two bands cross, the interpolation can make the crossing look like a valley.", "The sums count the calculated bands' states within 1.2 eV of the band edges, with BoltzTraP2's limit on the Fermi function's argument (fd._FD_XMAX) set to 60. For the second set, our script finds the mean squared velocity at each energy in bins of 0.005 meV, on up to eight randomly shifted k-meshes.", "BoltzTraP2 interpolated the bands from 1,157 k-points that symmetry leaves distinct, and misses further points in and around the overlap by about 9 meV. The crystal's lattice planes lie up to 11.3 Å apart, so each k-point near a band edge was put on a line of 12 across the zone, at right angles to those planes. As a check, the sums were repeated with lines of half as many, and with a Fourier series that is smoother from one line to the next, and on a coarser mesh of the interpolated bands, each time with other random shifts. That changes the given tables of Seebeck coefficients and conductivities by 4% or less, with a coefficient's size taken as at least 86 μV/K and at most 500. Any that it changes by over 5%, or doesn't give, is null, as is an axis's coefficient wherever its conductivity is. So is any mass or power factor that rests on one, or itself changes by over 10%, or whose best doping isn't settled.", "If the real crystal has a gap, even HSE06 may leave it too narrow or closed, since the structure was relaxed without one, which can move the bonds that set it.", "The undoped values hang on the overlap, and the coefficient above all on the assumption that electrons and holes have the same relaxation time. At 300 K the two sets disagree even in its sign, so the bands alone don't settle it.", "The values without an axis are for grains of all orientations side by side. It can conduct under 5% as well along c as it does at best, so the coefficient there is of little use, and a few carriers of the other sign can set it.", "The highest power factor is sought among the dopings of 10¹⁷ to 10²¹ per cm³ that give the coefficient the carriers' own sign, and leave the Fermi level within 0.5 eV of the overlap. At 600 and 900 K it is still rising at one of those limits. At 600 and 900 K its coefficient is under 100 μV/K in size, so the carriers' own conduction of heat would leave a poor thermoelectric.", "The remaining notes are on the crystal's structure and ground state.", "An estimate puts this formula's other structure higher. It rests on a stored DFT result in VASP's r²SCAN, shifted by a fit to the scale of our DFT code's r²SCAN. Only the shift depends on a structure that a learned potential relaxed."]}, "run_times": {"this_property": ["Our DFT code, r²SCAN+SOC single point with band energies, 4 runs (18 atoms, 225 k-points): from 27 s (bands at 50 k-points) to 73 s (bands at 270 k-points) on 16 vCPUs (AMD EPYC), summing to 3.4 min.", "Our DFT code, r²SCAN+SOC single point with band energies, 2 runs (18 atoms, 225 k-points, bands at 174 k-points): 70 to 79 s each on 16 vCPUs (Intel Xeon).", "BoltzTraP2, band interpolation and Boltzmann transport, 4 runs (18 atoms, 10 bands): from 40 s to 72 s (both of those: 1,157 irreducible k-points) on 4 vCPUs (Intel Xeon), summing to 4.0 min.", "BoltzTraP2, band interpolation and search for valleys (18 atoms, 10 bands, 815 irreducible k-points): 25 s on 4 vCPUs (Intel Xeon).", "Together these used 1.9 vCPU-hours."]}}